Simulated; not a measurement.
{"formula": "InHF", "space_group": "C2/m", "property": "relaxed structure and formation energy", "method": {"name": "r²SCAN+rVV10", "program": "dft", "known_error": "On layered crystals in our tests, it missed measured formation enthalpies by 0.08 eV per atom and volumes by 1.9% on average; but in 131 F-rich crystals, r²SCAN+rVV10, mostly without a U, made every volume smaller than the measured one, by 6% on average. Its competing phases and elements may have used any of our builds. Put on one zero, their energies agreed within 0.13 meV per atom in nine of ten, but about one magnetic run in fifty ended in another state."}, "notes": ["A learned potential took the relaxation's first steps, and DFT finished it. No distortion of lower symmetry was looked for, except any that an order of spins or orbitals brings, so the crystal may be unstable against one.", "The hull is built from a list of measured and predicted phases of these elements, in the same method. Most of those were relaxed by a learned potential and then loosely by DFT, which in a few left the potential's cell as it was.", "The states at the Fermi level are averaged over about 0.1 eV.", "The formation energy leaves out zero-point energy, which matters with so much hydrogen.", "The formation energy is relative to fcc In, H₂ molecules and F₂ molecules.", "Our list of phases has no other structure of this formula, so none was compared."], "values": {"formation_energy_eV_per_atom": -1.185, "energy_above_hull_meV_per_atom": 79, "cohesive_energy_eV_per_atom": 3.14, "band_gap_eV": 0.0, "states_at_fermi_level_per_eV_per_atom": 0.06, "unenhanced_sommerfeld_coefficient_mJ_per_K2_per_mol_of_atoms": 0.15, "density_g_per_cm3": 4.82, "volume_Å3_per_atom": 15.47, "magnetic_order": "none", "dimensions_of_bonding": 2, "is_polar": false, "nearest_neighbours_Å": {"H–H": 0.75, "In–F": 2.25}, "neighbours": {"In": "3 F (1 at 2.25 and 2 at 2.36 Å) and 1 In at 3.09 Å [InF₃, with angles of 69 and 110°]", "H": "1 H at 0.75 Å", "F": "3 In (1 at 2.25 and 2 at 2.36 Å)"}, "lowest_mixture_of_other_formulas": [{"formula": "InF3", "space_group": "Pnma", "share_of_atoms": 0.444, "formation_energy_eV_per_atom": -2.841, "structure_is_by_analogy": true}, {"formula": "H2", "space_group": "I4/mmm", "share_of_atoms": 0.333, "formation_energy_eV_per_atom": -0.004, "structure_is_from": "the Materials Project"}, {"formula": "In", "share_of_atoms": 0.222}], "energy_above_that_mixture_meV_per_atom": 79}, "structure": {"cell": {"a": 9.934, "b": 3.868, "c": 5.391, "beta": 116.35}, "sites": [["In", "4i", 0.1731, 0, 0.6619], ["H", "4g", 0, 0.0966, 0], ["F", "4i", 0.3485, 0, 0.1067]], "relaxed_in": "r²SCAN+rVV10", "before_relaxation": {"source": "a calculated one from the Alexandria database", "space_group": "P-1", "cell": {"a": 3.993, "b": 5.852, "c": 5.945, "alpha": 118.24, "beta": 90.1, "gamma": 108.59}, "sites": [["In", "2i", 0.1844, 0.3586, 0.1824], ["H", "2i", 0.0906, 0.9951, 0.5077], ["F", "2i", 0.3442, 0.6996, 0.6184]]}}, "notes_on_the_results": {"notes": ["The crystal's relaxation began in space group P-1 with 6 atoms in the primitive cell, and ended within 0.03 Å of the higher symmetry of space group C2/m.", "Through its 3 F, In shares edges with 2 In, and corners with 2 In (In–F–In 110°).", "The strongest bonds, judged by their lengths, form layers and separate H₂ groups, and the shortest contact between those is H–F at 2.41 Å. Between atoms other than H it is In–In at 3.39 Å.", "The InF₃ in the mixture lies 9 meV per atom below a measured form, which is in space group R-3c (COD 1535574).", "No moments survive from a start with parallel spins.", "Its electrons could fill whole bands, but these overlap the next by at least 0.71 eV."]}, "run_times": {"relaxation_and_ground_state": ["The learned potential PET-MAD, first guess at the structure, which DFT may not use (6 atoms): 15 s on 4 vCPUs (AMD EPYC).", "r²SCAN+rVV10 single point, 2 runs (6 atoms): 12 s (96 k-points, spin-polarised) and 14 s (378 k-points, light settings) on 4 vCPUs (Intel Xeon).", "r²SCAN+rVV10 single point (6 atoms, 378 k-points, spin-polarised, light settings): 6 s on 16 vCPUs (Intel Xeon).", "r²SCAN+rVV10 relaxation, 3 runs (6 atoms): from 19 s (420 k-points, 9 steps) to 32 s (1,053 k-points, 8 steps) on 16 vCPUs (Intel Xeon), summing to 79 s.", "r²SCAN+rVV10 single point with band energies (6 atoms, 560 k-points, bands at 1,294 k-points): 7 s on 16 vCPUs (AMD EPYC).", "Together these used 27 vCPU-minutes."]}}